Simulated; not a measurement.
{"formula": "Ba2Ge5N8", "space_group": "Pmn2_1", "property": "refractive index and optical absorption", "method": {"name": "r²SCAN by independent particles, moved to HSE06's gap, without excitons, local fields, phonons or spin–orbit coupling", "program": "dft", "known_error": "In our tests on 54 crystals with direct gaps over 1.2 eV, it missed the refractive index measured below the gap by 3% on average, while Abbe numbers were about a quarter too high, and absorption near the edge was often only half the measured."}, "notes": ["The onsets share the error of HSE06's gap. In our tests on 150 semiconductors to which it gave 1 to 4 eV, HSE06 missed the measured gap by 0.3 eV on average, and was up to about 1 eV too narrow in ionic ones.", "The remaining notes are on the crystal's structure and ground state.", "The gap in r²SCAN is typically 20 to 30% too narrow, by our tests."], "structure": {"cell": {"a": 6.069, "b": 7.225, "c": 9.898}, "sites": [["Ba", "2a", 0, 0.1204, 0], ["Ba", "2a", 0, 0.1376, 0.3655], ["Ge", "2a", 0, 0.5821, 0.907], ["Ge", "2a", 0, 0.6001, 0.4687], ["Ge", "2a", 0, 0.9463, 0.6901], ["Ge", "4b", 0.2472, 0.6671, 0.1862], ["N", "2a", 0, 0.4135, 0.5964], ["N", "2a", 0, 0.5679, 0.0975], ["N", "2a", 0, 0.8162, 0.8509], ["N", "2a", 0, 0.8343, 0.5243], ["N", "4b", 0.2464, 0.9156, 0.1975], ["N", "4b", 0.2479, 0.5538, 0.358]], "relaxed_in": "r²SCAN", "starting_structure": "a guess, made by putting other elements into another crystal's structure, and relaxing or resizing it with learned potentials"}, "values": {"refractive_index_at_long_wavelengths": 2.18, "electronic_permittivity": 4.77, "refractive_index_at_589_nm": 2.25, "refractive_index_at_589_nm_by_polarisation": {"along a": 2.23, "along b": 2.28, "along c": 2.24}, "birefringence_at_long_wavelengths": 0.046, "birefringence_at_589_nm": 0.051, "abbe_number": 26, "onset_of_direct_absorption_at_1_per_μm_eV": 3.81, "onset_above_band_gap_eV": 0.41, "onset_of_direct_absorption_at_10_per_μm_eV": 4.75, "direct_absorption_at_589_nm_per_μm": 0, "efficiency_of_an_ideal_solar_cell_0.5_μm_thick_by_direct_absorption_percent": 0.8}, "ground_state": {"method": "r²SCAN", "program": "dft", "energy_above_hull_meV_per_atom": 0, "magnetic_order": "none"}, "notes_on_the_results": {"notes": ["Every transition is moved up by 0.85 eV, which makes the least direct gap 3.40 eV, as in HSE06. That is also its band gap, to within 0.02 eV.", "The transition across r²SCAN's least direct gap, at Γ, is weak: its Kane energy 2|p|²/m is 0.85 eV, as a mean over polarisations (2.6 along a, 0.00 along b and 0.00 along c). That is summed over the 2 transitions within about 0.03 eV of the lowest. The first transition at that point whose mean Kane energy is 1 eV or more lies 0.62 eV higher.", "Direct absorption that is under 1 per μm, but can still matter in a thick piece, begins at the least direct gap of 3.40 eV.", "Some polarisation reaches 1 per μm at 3.45 eV, and at 4.18 eV all of them do, a spread of 0.73 eV. By axis, it is first reached at 3.45 eV along a, 4.18 eV along b and 4.01 eV along c.", "Up to 10 eV, the mean ε₂, smoothed, has a peak of 5.9 at 9.3 eV."]}, "run_times": {"this_property": ["HSE06 single point with band energies (30 atoms, 24 k-points, bands at 6 k-points): 3.7 min on 16 vCPUs (Intel Xeon).", "r²SCAN single point with independent-particle optics, 2 runs (30 atoms, 54 k-points): 82 s (1 k-point for the optics, 68 empty bands) and 20 min (112 empty bands) on 4 vCPUs (AMD EPYC).", "Together these used 2.4 vCPU-hours."]}}